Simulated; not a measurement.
{"formula": "Ba2Cu4BiSb3", "space_group": "P-4m2", "property": "orbital make-up of the electronic states", "method": {"name": "r²SCAN, with Löwdin's projections of the states", "program": "our DFT code", "known_error": "In our tests on 61 crystals, our DFT code and VASP agreed within 0.05 eV on a centre and 1 point on a share nine times in ten, but another choice of orbitals often changes a share by 10 to 60% of itself, and typically moves a centre by 0.1 eV, or by 0.3 for an early metal's d and 0.7 for a metal's p."}, "notes": ["Our DFT code projects the states on free atoms' orbitals, made orthogonal by Löwdin's method, and our own script averages over energy, so counts and shares are approximate.", "A shell's centre is the mean energy of the middle 80% of its filled states, over all its element's atoms, and its marks are the means around their 10% and 90% points. Its count includes its share of the bonds, so a formally empty shell has one too.", "Energies are from the Fermi level, and states are counted down to −12 eV, or −17 for Ba 5p, Bi 6s, Bi 6p, Sb 5s and Sb 5p. A shell may have gaps between its marks, so its centre is a mean and needn't be a level. Weight in a distant band can pull a mark far out, and the centre too.", "Densities of states are of both spins, and are converged to about 5%, except beside narrow peaks and in dips. Those at the Fermi level are averaged over about 0.1 eV, so beside a steep edge they take in its tail.", "The rest of the states lies in shells that aren't named, such as most elements' outer s, or in no orbital, as between the atoms. Most metals' empty p shells aren't projected on, so their neighbours' counts and shares take in part of that weight.", "The empty d shell of Ba is projected on for the shares, and not for the counts.", "The d shell of Ba is wide enough to take in part of the neighbours' states, so its weight at the Fermi level can be too high.", "These states are calculated without spin–orbit coupling, which would split Ba 5p, Bi 6p and Sb 5p."], "values": {"filled_shells": {"Ba 5p": {"electrons_per_atom": 6.0, "centre_eV": -13.61, "lower_mark_eV": -13.8, "upper_mark_eV": -12.8}, "Cu 3d": {"electrons_per_atom": 9.8, "centre_eV": -2.89, "lower_mark_eV": -3.7, "upper_mark_eV": -2.0}, "Bi 6s": {"electrons_per_atom": 1.9, "centre_eV": -11.09, "lower_mark_eV": -12.6, "upper_mark_eV": -5.2}, "Bi 6p": {"electrons_per_atom": 3.8, "centre_eV": -3.05, "lower_mark_eV": null, "upper_mark_eV": -0.6}, "Sb 5s": {"electrons_per_atom": 1.7, "centre_eV": -9.41, "lower_mark_eV": -10.6, "upper_mark_eV": -5.1}, "Sb 5p": {"electrons_per_atom": 4.2, "centre_eV": -2.8, "lower_mark_eV": -5.1, "upper_mark_eV": -0.6}}, "states_at_the_fermi_level_per_eV_per_atom": 0.32, "mean_states_per_eV_per_atom_in_ranges_from_the_fermi_level": {"−1.5 to 0 eV": 0.53, "−0.3 to 0 eV": 0.41, "0 to 0.3 eV": 0.28, "0 to 1.5 eV": 0.18}, "shares_at_the_fermi_level_percent": {"Sb 5p": 43, "Cu 3d": 18, "Bi 6p": 16, "Ba 5d": 12, "Sb 5s": 3, "Bi 6s": 1, "the rest": 7}, "states_at_the_fermi_level_per_eV_per_atom_of_its_element": {"Ba 5d": 0.19, "Cu 3d": 0.15, "Bi 6s": 0.034, "Bi 6p": 0.5, "Sb 5s": 0.029, "Sb 5p": 0.46}}, "structure": {"cell": {"a": 4.722, "c": 10.813}, "sites": [["Ba", "2g", 0, 0.5, 0.2348], ["Cu", "1a", 0, 0, 0], ["Cu", "1b", 0.5, 0.5, 0], ["Cu", "2g", 0, 0.5, 0.6334], ["Bi", "1c", 0.5, 0.5, 0.5], ["Sb", "1d", 0, 0, 0.5], ["Sb", "2g", 0, 0.5, 0.8763]], "relaxed_in": "r²SCAN", "starting_structure": "a calculated one from the Alexandria database"}, "ground_state": {"method": "r²SCAN", "program": "our DFT code", "energy_above_hull_meV_per_atom": 17, "magnetic_order": "none"}, "notes_on_the_results": {"notes": ["Part of Bi 6p lies far down, among the s bands, which pull its lower mark down to −6.7 eV, so that isn't given as a value.", "Within 1.5 eV of the Fermi level the density of states, per eV and atom and averaged over about 0.1 eV, is highest (0.73) at −1.35 eV. Within 1.5 eV of the Fermi level it is lowest (0.094) at +0.90 eV."]}, "run_times": {"this_property": ["Our DFT code, r²SCAN single point with density of states, 2 runs (10 atoms, 256 k-points, 1,176-point k-mesh for the density of states): 42 to 51 s each on 16 vCPUs (AMD EPYC).", "Of these, the runs added for the analysis of the shells (methods run: r²SCAN) used 14 vCPU-minutes.", "Of these, the runs added for the analysis of the Fermi level (methods run: r²SCAN) used 11 vCPU-minutes.", "A calculation may also rest on runs that weren't added for it."]}}